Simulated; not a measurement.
{"formula": "SrSO4", "space_group": "Pnma", "property": "the electronic and static permittivities, Born charges and optical vibrations at Γ", "method": {"name": "the dielectric response, starting from the crystal as relaxed in r²SCAN", "program": "our DFT code", "run_in": "r²SCAN", "as_run": ["Our DFT code calculated the response to a field and the vibrations at Γ by perturbation theory in r²SCAN, for the relaxed crystal."], "by_quantity": ["birefringence: r²SCAN, of the electrons alone, at long wavelengths; in size", "refractive index: r²SCAN, of the electrons alone, at long wavelengths"], "in_general": "Perturbation theory gives the electronic permittivity and, except in most magnets, the Born charges. Where it can't take the ground state's functional, another stands in. Harmonic vibrations give the ions' part. Against measurements, r²SCAN's electronic permittivity was typically 5% off (HSE06's 2%), at worst 31% high or 66% low, and the top frequency 3%. Across 120 crystals, r²SCAN's static permittivity was typically 4% off below 20, and 21% above. Our DFT code gives the electrons' response and force constants. A repeat uses VASP. Our own scripts take slopes where runs give only forces or Berry phases, impose symmetry and sum rules, find the modes, and apply Gonze and Lee's formulas."}, "notes": ["Our DFT code calculated the response to a field and the vibrations at Γ by perturbation theory in r²SCAN, for the relaxed crystal."], "caution": "Some of these results are doubtful; see the notes after them.", "structure": {"cell": {"a": 8.361, "b": 5.353, "c": 6.884}, "sites": [["Sr", "4c", 0.1838, 0.25, 0.1572], ["S", "4c", 0.0629, 0.25, 0.6842], ["O", "4c", 0.1952, 0.25, 0.5421], ["O", "4c", 0.4057, 0.25, 0.9095], ["O", "8d", 0.0781, 0.0249, 0.8104]], "relaxed_in": "r²SCAN", "starting_structure": "a measured one from the Crystallography Open Database"}, "values": {"electronic_permittivity": 2.68, "static_permittivity": null, "refractive_index": 1.637, "birefringence": 0.011, "lowest_optical_vibration_at_Γ_in_cm⁻¹": -11, "highest_vibration_at_Γ_without_the_longitudinal_shift_in_cm⁻¹": 1244, "highest_vibration_at_Γ_with_the_longitudinal_shift_in_cm⁻¹": 1263}, "notes_on_the_results": {"notes": ["Electronic permittivity ε∞, with the ions held: 2.70 along a, 2.67 along b and 2.67 along c, with a mean of 2.68. Well below the gap and above the vibrations, the mean gives a refractive index of 1.637, and the birefringence is 0.011.", "Born charges in e, as means over directions: Sr +2.62 (principal values +2.43, +2.54 and +2.91), S +3.48, O1 −1.49 (principal values −2.19, −1.17 and −1.11), O2 −1.49 (principal values −2.44, −1.04 and −0.99), O3 −1.56 (principal values −2.26, −1.25 and −1.17).", "The static permittivity is too unsure to count as a result. It rests on a polar vibration so soft, at 42 cm⁻¹, that a small error in the forces would change it by more than a fifth. As calculated, the static permittivity would be 7.98 along a, 37.8 along b and 8.91 along c, with a mean of 18.2.", "Optical vibrations at Γ, without the longitudinal shift, run from 11i to 1244 cm⁻¹, and number 69. The lowest one's kinetic energy is 62% Sr and 38% O, and the highest one's 56% O and 44% S. With the field that a long polar wave brings, the highest frequency in any direction is 1263 cm⁻¹.", "By site, the lowest vibration's kinetic energy is 62% Sr, 18% O2 and 15% O3."], "on_the_method": {"caveats": ["The static permittivity is too unsure to count as a result. It rests on a polar vibration so soft, at 42 cm⁻¹, that a small error in the forces would change it by more than a fifth."]}}, "run_times": {"this_calculation": ["Our DFT code, r²SCAN DFPT Γ-point phonons, permittivity and Born charges with their ground state (24 atoms, 36 k-points): 8.3 min on 16 vCPUs (Intel Xeon)."]}}